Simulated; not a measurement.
{"formula": "ZrC", "space_group": "Fm-3m", "property": "sound speeds, the Debye temperature, and rough estimates of the thermal conductivity", "method": {"name": "Christoffel's equation for sound, starting from the crystal as relaxed in r²SCAN+D3", "program": "dft", "run_in": "r²SCAN+D3", "by_quantity": ["Debye temperature, longitudinal speed of sound, transverse speed of sound: r²SCAN+D3, from the elastic constants"], "in_general": "The elastic constants, from strained cells in the ground state's own method, give the speeds and the Debye temperature. Cahill's model gives the conductivity of a glass, and Slack's formula a rough one for the crystal, with no scattering calculated and the anharmonicity guessed from Poisson's ratio. In our test on 51 measured crystals, with r²SCAN's elastic constants, Slack's was typically off by a factor of 2.6, either way. The ground state's own program gives the stresses. Our own scripts fit the elastic constants to them, and apply the published formulas."}, "values": {"longitudinal_sound_speed_of_a_polycrystal_in_km/s": 8.42, "shear_sound_speed_of_a_polycrystal_in_km/s": 5.15, "Debye_mean_of_the_sound_speeds_in_km/s": 5.69, "highest_sound_speed_in_any_direction_in_km/s": 8.59, "lowest_sound_speed_in_any_direction_in_km/s": 5.02, "acoustic_impedance_of_a_polycrystal_in_MRayl": 55.8, "Debye_temperature_from_the_elastic_constants_in_K": 721, "least_lattice_thermal_conductivity_at_300_K_by_Cahill's_model_in_W/(m_K)": 1.4, "lattice_thermal_conductivity_at_300_K_by_Slack's_formula_in_W/(m_K)": null}, "structure": {"cell": {"a": 4.695}, "sites": [["Zr", "4a", 0, 0, 0], ["C", "4b", 0.5, 0.5, 0.5]], "relaxed_in": "r²SCAN+D3", "starting_structure": "a measured one from the Crystallography Open Database"}, "notes_on_the_results": {"notes": ["Sound, from the elastic constants by the DFT code's r²SCAN+D3: in a polycrystal 8.42 km/s lengthwise and 5.15 in shear, from a bulk modulus of 235 GPa, a shear modulus of 176 GPa and a density of 6.62 g/cm³. Its acoustic impedance is 55.8 MRayl.", "The three waves' speeds in km/s are 8.59, 5.02 and 5.02 along a. Over all directions they range from 5.02 to 8.59.", "Debye temperature: 721 K, from a mean speed of 5.69 km/s, which is over the single crystal's directions and weights the slowest waves most.", "Cahill's model gives 1.40 W/(m K) at 300 K for the conductivity that its lattice would have as a glass, which is roughly the least that it could have.", "In r²SCAN+D3 it is a metal, whose electrons carry and scatter heat, so Slack's estimate is left out."]}, "run_times": {"this_calculation": ["r²SCAN+D3 relaxation in a fixed cell for the elastic constants, 2 runs (2 atoms, 25×25×25 k-mesh, 1 step): 22 to 25 s each on 16 vCPUs (Intel Xeon)."]}}